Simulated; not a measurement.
{"formula": "La2Mg4CoPd", "space_group": "Amm2", "property": "orbital make-up of the electronic states", "method": {"name": "r²SCAN, with Löwdin's projections of the states", "program": "our DFT code", "known_error": "In our tests on 61 crystals, our DFT code and VASP agreed within 0.05 eV on a centre and 1 point on a share nine times in ten, but another choice of orbitals often changes a share by 10 to 60% of itself, and typically moves a centre by 0.1 eV, or by 0.3 for an early metal's d and 0.7 for a metal's p."}, "notes": ["Our DFT code projects the states on free atoms' orbitals, made orthogonal by Löwdin's method, and our own script averages over energy, so counts and shares are approximate.", "A shell's centre is the mean energy of the middle 80% of its filled states, over all its element's atoms, and its marks are the means around their 10% and 90% points. Its count includes its share of the bonds, so a formally empty shell has one too.", "Energies are from the Fermi level, and states are counted down to −12 eV, or −17 for La 5d. A shell may have gaps between its marks, so its centre is a mean and needn't be a level. Weight in a distant band can pull a mark far out, and the centre too.", "Densities of states are of both spins, and are converged to about 5%, except beside narrow peaks and in dips. Those at the Fermi level are averaged over about 0.1 eV, so beside a steep edge they take in its tail.", "The rest of the states lies in shells that aren't named, such as most elements' outer s, or in no orbital, as between the atoms. Most metals' empty p shells aren't projected on, so their neighbours' counts and shares take in part of that weight.", "The d shell of La is wide enough to take in part of the neighbours' states, so its weight in the filled states and at the Fermi level can be too high.", "The f shell of La is empty in the free atom, so its count is mixed in from other states, and its weight in the filled states and at the Fermi level depends much on the projection.", "The remaining notes are on the crystal's structure and ground state.", "r²SCAN puts the magnetic metals Cr, Fe and Co too low in energy beside many of their compounds, so one that has been made can seem unstable, most of all where that element is among its competing phases.", "r²SCAN can give a metal moments that are too large, or that the real one lacks, and can choose the wrong order."], "structure": {"cell": {"a": 8.497, "b": 4.268, "c": 10.397}, "sites": [["La", "2a", 0, 0, 0], ["La", "2b", 0.5, 0, 0.1159], ["Mg", "4c", 0.1945, 0, 0.7135], ["Mg", "4c", 0.3041, 0, 0.4025], ["Co", "2a", 0, 0, 0.2841], ["Pd", "2b", 0.5, 0, 0.832]], "relaxed_in": "r²SCAN", "starting_structure": "a calculated one from the Open Quantum Materials Database"}, "values": {"filled_shells": {"La 5d": {"electrons_per_atom": 2.8, "centre_eV": -1.74, "lower_mark_eV": -3.9, "upper_mark_eV": -0.3}, "La 4f": {"electrons_per_atom": 0.2, "centre_eV": -1.34, "lower_mark_eV": -3.4, "upper_mark_eV": -0.2}, "Co 3d": {"electrons_per_atom": 7.9, "centre_eV": -2.14, "lower_mark_eV": -3.2, "upper_mark_eV": -1.0}, "Pd 4d": {"electrons_per_atom": 9.4, "centre_eV": -3.43, "lower_mark_eV": -3.9, "upper_mark_eV": -2.6}}, "states_at_the_fermi_level_per_eV_per_atom": 0.51, "mean_states_per_eV_per_atom_in_ranges_from_the_fermi_level": {"−1.5 to 0 eV": 0.7, "−0.3 to 0 eV": 0.54, "0 to 0.3 eV": 0.59, "0 to 1.5 eV": 0.74}, "shares_at_the_fermi_level_percent": {"La 5d": 46, "Co 3d": 12, "La 4f": 5, "Pd 4d": 2, "the rest": 35}, "states_at_the_fermi_level_per_eV_per_atom_of_its_element": {"La 5d": 0.93, "La 4f": 0.1, "Co 3d": 0.49, "Pd 4d": 0.09}}, "ground_state": {"method": "r²SCAN", "program": "our DFT code", "energy_above_hull_meV_per_atom": 58, "magnetic_order": "ferromagnetic"}, "notes_on_the_results": {"notes": ["Within 1.5 eV of the Fermi level the density of states, per eV and atom and averaged over about 0.1 eV, is highest (1.21) at the upper end of that range. Within 1.5 eV of the Fermi level it is lowest (0.48) at +1.15 eV."]}, "run_times": {"this_property": ["Our DFT code, r²SCAN single point with density of states (8 atoms, 405 k-points, 2,312-point k-mesh for the density of states, spin-polarised): 2.2 min on 16 vCPUs (AMD EPYC)."]}}